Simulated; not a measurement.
{"formula": "IrPSeS3", "space_group": "C2/m", "property": "spin–orbit splittings at the band edges", "method": {"name": "r²SCAN with spin–orbit coupling", "program": "dft", "known_error": "In our tests on 11 semiconductors with no atom heavier than tellurium, r²SCAN's split-off energies were typically 5% under the measured ones (in Carrier and Wei, arXiv:cond-mat/0403409), while its gaps are usually too narrow, and its spin splittings have had only one test against measurement (Sakano et al., arXiv:1205.3005)."}, "notes": ["The bands, and so the gap, were made self-consistent with spin–orbit coupling, with no atom moved.", "The crystal has an inversion, which with time reversal keeps every level twofold, so no band's spins are split.", "Coordinates of k are in the reciprocal axes of the conventional cell.", "The remaining notes are on the crystal's structure and ground state.", "The gap in r²SCAN+rVV10 is typically 20 to 30% too narrow, by our tests."], "structure": {"cell": {"a": 11.474, "b": 7.393, "c": 5.896, "beta": 93.92}, "sites": [["Ir", "4g", 0, 0.2427, 0], ["P", "4i", 0.2068, 0, 0.8589], ["Se", "4i", 0.4001, 0, 0.7933], ["S", "4i", 0.1129, 0, 0.1641], ["S", "8j", 0.1431, 0.2364, 0.7251]], "relaxed_in": "r²SCAN+rVV10", "starting_structure": "a calculated one from the Open Quantum Materials Database"}, "values": {"r²SCAN_gap_without_the_coupling_eV": 1.55, "r²SCAN_gap_with_the_coupling_eV": 1.55, "valence_top_at": "near k = (0, 0.61, 0)", "conduction_bottom_at": "near k = (0.38, 0.54, −0.25)", "valence_spin_splitting_meV": 0, "valence_spin_splitting_coefficient_α_eV_Å": 0, "conduction_spin_splitting_meV": 0, "conduction_spin_splitting_coefficient_α_eV_Å": 0}, "ground_state": {"method": "r²SCAN+rVV10", "program": "dft", "energy_above_hull_meV_per_atom": 97, "magnetic_order": "none"}, "notes_on_the_results": {"notes": ["Without the coupling, neither edge is a threefold level that lies clear of the other bands, so no split-off energy is given."]}, "run_times": {"this_property": ["r²SCAN single point, 2 runs (12 atoms): 10 s (36 k-points) and 16 s (160 k-points) on 4 vCPUs (AMD EPYC).", "r²SCAN single point with band energies (12 atoms, 36 k-points, bands at 85 k-points): 9 s on 16 vCPUs (AMD EPYC).", "r²SCAN single point with band energies, 2 runs (12 atoms, 36 k-points): 10 s (bands at 15 k-points) and 12 s (bands at 43 k-points) on 4 vCPUs (AMD EPYC).", "r²SCAN+SOC single point with band energies (12 atoms, 36 k-points, with a search for the band edges over many further k-points): 18 s on 16 vCPUs (AMD EPYC).", "Together these used 10 vCPU-minutes."]}}